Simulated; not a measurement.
{"formula": "LaTaO4", "space_group": "Cmc2_1", "property": "Bader charges", "method": {"name": "r²SCAN, with Bader's analysis of the density", "program": "our DFT code", "known_error": "In our tests on over 100 crystals, our DFT code's and VASP's mean charges of an element differed by 0.01 e in the median, and by about 0.3 e at most, in perchlorates, where our DFT code's match a calculation with all the electrons."}, "notes": ["A Bader charge is not an oxidation state: in a salt it's usually smaller, and in an alloy it also counts how the atoms share the space.", "Our own script averages the atoms' charges, and gives any maximum of the density on a bond between two like atoms of a non-metal or metalloid to those atoms.", "The values leave out spin–orbit coupling.", "The remaining notes are on the crystal's structure and ground state.", "In a wide-gap oxide of Ti, V, Nb, Ta, Mo or W, the gap in r²SCAN is typically 0 to 15% below the measured edge of absorption, by our tests."], "values": {"mean_charges_e": {"La": 2.23, "Ta": 3.02, "O": -1.31}, "mean_basin_volumes_Å3": {"La": 18.4, "Ta": 9.0, "O": 13.7}}, "structure": {"cell": {"a": 3.952, "b": 14.714, "c": 5.648}, "sites": [["La", "4a", 0, 0.1712, 0], ["Ta", "4a", 0, 0.4149, 0.047], ["O", "4a", 0, 0.0865, 0.5798], ["O", "4a", 0, 0.301, 0.2534], ["O", "4a", 0, 0.3368, 0.78], ["O", "4a", 0, 0.4693, 0.3898]], "relaxed_in": "r²SCAN", "starting_structure": "a measured one from the Crystallography Open Database"}, "ground_state": {"method": "r²SCAN", "program": "our DFT code", "energy_above_hull_meV_per_atom": 0, "magnetic_order": "none"}, "run_times": {"this_property": ["Our DFT code, r²SCAN single point with Bader charges (12 atoms, 240 k-points): 30 s on 4 vCPUs (Intel Xeon)."]}}